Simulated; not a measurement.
{"formula": "Sr2LaRuO6", "space_group": "C2/m", "property": "magnetocrystalline anisotropy and orbital moments", "method": {"name": "r²SCAN with spin–orbit coupling, in the projected form, by second variation", "program": "dft", "known_error": "On insulators with first-row d³ or high-spin d⁵ ions in our tests, it missed the measured anisotropy by up to 0.35 meV per magnetic atom. On eight of those in the DFT code, second variation missed by up to 0.13 meV, which was half of that crystal's measured value, and gave the wrong sign for one with a tiny anisotropy. r²SCAN has no unique form for spins that can tilt. On 60 random magnets with small cells, in the DFT code but with older PAW data and coarser k-meshes, the spin–orbit part in its multicollinear form, which we trust less, differed from the projected form's by a median of 21%, and had the other sign for 6. In the projected form, second variation came within 10% of self-consistent runs for 56 of the 58 of those that had both."}, "notes": ["These values belong to the calculated collinear order, which may well not be the real one, and another order would have others.", "In the calculated order, spins are opposed in half of the Ru–Ru pairs at 5.83 Å and in all at 5.89 Å. The real crystal's pattern can be another.", "With 4d and 5d ions we have set three insulators against measurements, whose sizes are uncertain by a factor of two or three. For SrRu₂O₆ and NaOsO₃ r²SCAN gave the measured easy axis, but a smaller size, by up to about five times, or fifteen with canting left out. For (NH₄)₂ReF₆, with rubidium standing in for its ammonium, it gave about twice the size that a powder's susceptibility suggests, and the other sign.", "The anisotropy is for 0 K, and includes the dipolar energy. We haven't tested the orbital moments against measurements.", "An element's sites are numbered as they come in the structure.", "The remaining notes are on the crystal's structure and ground state.", "r²SCAN can choose the wrong magnetic order, or give one to a crystal that really has none."], "caution": "Some of these results are doubtful; see the notes after them.", "structure": {"cell": {"a": 10.075, "b": 5.885, "c": 5.99, "beta": 123.88}, "sites": [["Sr", "4i", 0.2434, 0, 0.7245], ["La", "2a", 0, 0, 0], ["Ru", "2d", 0, 0.5, 0.5], ["O", "4i", 0.2786, 0, 0.1803], ["O", "8j", 0.0572, 0.2672, 0.3345]], "relaxed_in": "r²SCAN", "starting_structure": "a guess, made by putting other elements into a structure that a learned potential had relaxed, and scaling its cell"}, "values": {"anisotropy_constant_MJ_per_m3": 0.11, "anisotropy_energy_meV_per_magnetic_atom": 0.11, "easy_axis": "[−0.12 1 0.03]", "hard_axis": "[0.01 −0.14 1]", "direction_is_clear_of_the_known_error": false, "orbital_moments_μB": {"spins along [−0.12 1 0.03]": {"Ru": -0.02, "O1": 0.007, "O2": 0.003}, "spins along [1 0.24 0.94]": {"Ru": -0.017, "O1": -0.001, "O2": 0.006}}}, "ground_state": {"method": "r²SCAN", "program": "dft", "energy_above_hull_meV_per_atom": 36, "magnetic_order": "antiferromagnetic"}, "notes_on_the_results": {"notes": ["Spin–orbit coupling is added to the collinear state by second variation. In r²SCAN the spin moments within atomic spheres are Ru ±1.63, O1 ±0.11, O2 ±0.09 μB. Without spin–orbit coupling, and on a rough k-mesh, the gap is about 1.3 eV.", "The easiest direction comes out as [−0.12 1 0.03]. Spins along [1 0.24 0.94] cost 0.105 meV per magnetic atom more, and along [0.01 −0.14 1], the hardest, 0.233. The barrier between the first two is K = 0.114 MJ/m³. In our tests on insulators semilocal functionals have missed by as much as this K, so which direction is easiest is in some doubt. The order has less symmetry than the crystal, and this is for the domain whose spins are reversed by the shortest step along [1 −1 0] and kept by that along [110].", "In meV per magnetic atom, the energy along [1 0.24 0.94] less that along [−0.12 1 0.03] is made of +0.112 from spin–orbit coupling in second variation and −0.007 from the dipolar fields between the atoms (without a sample's shape). Half the change in each element's spin–orbit energy is Sr −0.005, La −0.011, Ru +0.111, O +0.009. That splits what two elements cause together equally between them, and would add up to the first part if second order were exact.", "Orbital moments are means over a site's atoms, projected on orthogonalised (Löwdin) atomic orbitals, in second variation, and positive where parallel to the atom's spin.", "The dipolar part is summed over the spin density of the run without spin–orbit coupling. It leaves out each atom's field on itself, taking an atom to be all the points that lie nearest to it.", "In its projected form, r²SCAN sees the spin density only along the direction that is being tested, so a tilt of the spins away from that direction has no exchange field.", "The finest k-mesh has 256 points, with a smearing of 0.05 eV. The directions are compared by their free energies at that smearing. The PAW data and the cutoff, of 594 eV, are the defaults of the DFT code.", "The remaining notes are on the crystal's structure and ground state.", "Another structure of this formula, one built by analogy with a form of Sr₂GdRuO₆, in space group P2_1/c, lies 11 meV per atom below the crystal.", "Without a U, the gap in r²SCAN of a compound with moments on an open d shell can be several times too narrow.", "The ground state leaves out spin–orbit coupling, which is strong on Ru, and can change or remove the moments, and with them the order and any gap."]}, "run_times": {"this_property": ["r²SCAN single point (20 atoms, 32 k-points, spin-polarised): 30 s on 4 vCPUs (Intel Xeon).", "NumPy and SciPy, dipolar sum over the spin density: 13 s on 4 vCPUs (Intel Xeon).", "r²SCAN single point with force-theorem magnetic anisotropy, continued from the converged state, 2 runs (20 atoms, 32 k-points, spin-polarised): 73 s and 4.8 min (256-point k-mesh for the non-self-consistent bands) on 4 vCPUs (Intel Xeon).", "Together these used 27 vCPU-minutes."]}}